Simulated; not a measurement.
{"what": "The least recoil energy that knocks Br off a surface, as in sputtering and in the ion step of plasma atomic layer etching", "surface": "bare Ge(100), with buckled dimers (p(2×2)), then modified (added Br: 4 in the cell, or 3.1 per nm²)", "kick": "It's given to the Br atom, along the outward normal.", "series": "Other records change the material, its ending, the modifier, its coverage, the kicked atoms or the angle.", "method": "Born–Oppenheimer molecular dynamics in plane-wave PAW DFT, with r²SCAN in VASP, a cutoff of 400 eV and no dipole correction. It has a shifted 2×2 mesh, Gaussian smearing of 0.08 eV, whose free energy it follows, and the PAW files Br, Ge and H.", "search": "The kicked atoms are given one common velocity, and the rest start still, at 0 K. Velocity Verlet moves them on VASP's forces, with no thermostat and a time step that keeps each move under about 0.1 Å. As bonds stretch, the electrons are solved again from spin-polarised starts, and a lower state is taken. A trial near the threshold then goes back to about where that state became the lower. The energy that it still gains is added to the outward motion of the kicked atoms and their ligands. A trial ends once the leading atom has turned back, or has come clear, with whatever it carries, by 2.5 Å more than the covalent radii's sum and at least 4 Å, or by 0.8 Å less once it's over the whole slab and pulled by under 0.2 eV/Å. One that does neither in 1.6 ps or 700 steps, or that nears the slab's next image, counts as not leaving. One that is clear counts as leaving if it has energy to spare. That is its kinetic energy along the normal, less the binding that remains and the numerical drift of the total energy, of which a hot molecule, or one with atoms that weren't kicked, is charged only its rise's share. The binding comes from the slab and the fragment calculated apart, each neutral and as it stands. Kicks are tried until one that takes it off and one that doesn't lie within 6%. That assumes that a stronger kick never does less, which can fail where the atom runs into others or can take them with it. Where that seemed likely, a weaker kick was tried too.", "limits": "This is one site and one direction, and counts only the first flight. What leaves is taken to be neutral, and the electrons stay in their lowest state that was found. Their total spin is free to change, which a real flight may be too quick for, and would then cost more. There are no vibrations, which would spread the threshold, and no spin–orbit coupling, which would lower it for a heavy open-shell atom. It isn't the ion energy at which sputtering begins, since an ion passes on only part of its energy, and that has to be turned outwards.", "check_against_measurements": "Three thresholds in r²SCAN were checked against electron-beam damage. A threshold's largest part is the energy to free an atom, which was checked by 24 elements' cohesive energies, without zero-point or spin–orbit terms. In r²SCAN those are a mean of 0.36 eV (6%) off, and the differences between elements 0.51 eV (25%), of which 94% have the right sign. The three thresholds meet the marks that were set beforehand, but those differences miss theirs, of 20%, so a comparison between elemental solids is rough. Its bonds to other elements weren't checked.", "slab": "Br₄Ge₅₆H₁₆, over 128 Å². The slab was cut from the bulk crystal, with 7 atomic layers and an H-capped back. The lowest 2 layers and their H are held. Of the surface before its modification: The p(2×2) buckling stands in for the real face's closely related c(4×2). The modified layer is the lowest, in r²SCAN+rVV10 in our DFT code, of those that learned potentials proposed after 5,613 trial structures. A plasma leaves a layer that is less ordered, and often thicker. Its lattice is r²SCAN+rVV10's, from our DFT code. Its free atoms were relaxed in r²SCAN in VASP, to a largest force of 0.04 eV/Å.", "threshold_in_r²SCAN": {"eV": 3.78, "between_eV": [3.69, 3.893], "found": "where the spare energy vanishes, by interpolation", "the_Br_leaves_just_above_it_as": "Br", "ratio_to_the_frozen_removal_energy": 1.17}, "the_kicked_atoms": {"about": "In r²SCAN, before the kick. Bonds are judged by distance, up to 1.25 times the covalent radii's sum, but none is counted between a compound's cations, and only one for an H on a non-metal. Bader's charges scatter by about 0.1 e between like atoms, and divide a bond between the host's own atoms unreliably.", "kicked_mass_Da": 79.9, "depth_of_the_Br_under_the_highest_atom_Å": 0.0, "bonds_to_the_rest_Å": {"Br–Ge": [2.33]}, "Bader_charges_e": {"the_kicked_Br": -0.44, "mean_of_the_atoms_that_hold_it": {"Ge": 0.38}}, "the_slab's_gap_on_these_k_points_eV": 0.79}, "frozen_removal_energy": {"about": "The energy to take the kicked atoms far away with every atom frozen, theirs and the slab's, as single points on the r²SCAN structure. The slab and the free atoms are each neutral, and each the lowest that a few starting spins led to. The other methods start from r²SCAN's electronic states, and only rVV10 has long-range dispersion. Nothing relaxes, so it's more than a desorption energy.", "eV": {"r²SCAN": 3.22, "r²SCAN+rVV10": 3.34, "PBEsol": 3.39, "RPBE": 2.88, "HSE06": 3.16}, "the_methods": "agree that it costs energy", "spread_eV": 0.51, "spread_%_of_r²SCAN's": 15.9, "moments_in_r²SCAN_μB": {"free Br": 1, "the slab that is left": 1.0}}, "trials_in_r²SCAN": [{"kick_eV": 3.69, "outcome": "Br comes clear, but would fall back", "after_fs": 216, "steps_calculated": 48, "highest_rise_Å": 2.99, "kinetic_energy_along_the_normal_eV": 0.17, "binding_that_remains_eV": 0.27, "spare_eV": -0.11, "gained_by_changes_of_spin_state_eV": 0.02, "drift_of_the_total_energy_%_of_the_kick": 0.1}, {"kick_eV": 3.893, "outcome": "Br leaves", "after_fs": 170, "steps_calculated": 39, "highest_rise_Å": 2.9, "kinetic_energy_along_the_normal_eV": 0.42, "binding_that_remains_eV": 0.27, "spare_eV": 0.14, "gained_by_changes_of_spin_state_eV": 0.02, "drift_of_the_total_energy_%_of_the_kick": 0.3}, {"kick_eV": 4.809, "outcome": "Br leaves", "after_fs": 107, "steps_calculated": 31, "highest_rise_Å": 2.66, "kinetic_energy_along_the_normal_eV": 1.56, "binding_that_remains_eV": 0.34, "spare_eV": 1.21, "gained_by_changes_of_spin_state_eV": 0.02, "drift_of_the_total_energy_%_of_the_kick": 0.4}], "the_slowest_flight_that_left": {"about": "In r²SCAN, after the kick of 3.893 eV. The rise, the kinetic energy and the pull are along the normal, for the centre of mass of the kicked atoms with any ligands that hung on them, less any that have broken away. Their moment is that within the PAW spheres, which hold only part of it.", "columns": ["fs", "rise_Å", "kinetic_energy_eV", "the_cell's_potential_energy_eV", "pull_back_eV_per_Å", "moment_μB"], "rows": [[17.31, 0.51, 3.18, 0.68, 2.0, 0.0], [38.36, 1.04, 2.14, 1.58, 1.82, 0.0], [64.44, 1.57, 1.3, 2.32, 1.4, 0.0], [97.89, 2.08, 0.75, 2.85, 0.72, 0.36], [133.89, 2.52, 0.53, 2.98, 0.37, 0.47]], "hardest_pull_eV_per_Å": 2.02, "at_a_rise_of_Å": 0.6, "as_Br_comes_clear": {"angle_from_the_normal_deg": 20, "kinetic_energy_of_its_sideways_motion_eV": 0.06, "kinetic_energy_of_the_slab_eV": 0.26, "largest_move_of_an_atom_of_the_slab_Å": 0.82}}, "least_energy_of_a_particle_that_could_give_the_kick": {"about": "By the kinematics of one elastic head-on collision, from the r²SCAN threshold. They hold only for one direct hit from behind the atom, as by an electron that has crossed a thin foil, and aren't thresholds for a plasma's ions.", "an_ion_eV": {"He": 20.8, "Ne": 5.87, "Ar": 4.25, "Kr": 3.78, "Xe": 4.02}, "an_electron_keV": 123.0}, "tests_of_the_method": {"The frozen removal energy in r²SCAN on a Γ-centred 3×3 mesh": {"eV": 3.22, "difference_eV": 0.0, "difference_%": 0.0}}, "structure": {"about": "In Å, with atoms counted from 0.", "cell": [[11.313, 0.0, 0.0], [0.0, 11.313, 0.0], [0.0, 0.0, 25.4]], "symbols": ["Ge", "Ge", "Ge", "Ge", "Ge", "Ge", "Ge", "Ge", "Ge", "Ge", "Ge", "Ge", "Ge", "Ge", "Ge", "Ge", "H", "H", "H", "H", "H", "H", "H", "H", "H", "H", "H", "H", "H", "H", "H", "H", "Ge", "Ge", "Ge", "Ge", "Ge", "Ge", "Ge", "Ge", "Ge", "Ge", "Ge", "Ge", "Ge", "Ge", "Ge", "Ge", "Ge", "Ge", "Ge", "Ge", "Ge", "Ge", "Ge", "Ge", "Ge", "Ge", "Ge", "Ge", "Ge", "Ge", "Ge", "Ge", "Ge", "Ge", "Ge", "Ge", "Ge", "Ge", "Ge", "Ge", "Br", "Br", "Br", "Br"], "positions": [[8.485, 5.657, 2.938], [0.0, 8.485, 2.938], [8.485, 0.0, 2.938], [0.0, 2.828, 2.938], [2.828, 5.657, 2.938], [5.657, 8.485, 2.938], [2.828, 0.0, 2.938], [5.657, 2.828, 2.938], [9.899, 4.243, 4.352], [1.414, 7.071, 4.352], [9.899, 9.899, 4.352], [1.414, 1.414, 4.352], [4.243, 4.243, 4.352], [7.071, 7.071, 4.352], [4.243, 9.899, 4.352], [7.071, 1.414, 4.352], [7.63, 4.815, 2.007], [9.34, 6.498, 2.007], [0.842, 9.34, 2.007], [10.472, 7.63, 2.007], [7.648, 10.459, 2.0], [9.322, 0.855, 2.0], [10.459, 1.992, 2.0], [0.855, 3.665, 2.0], [1.992, 4.802, 2.0], [3.665, 6.511, 2.0], [4.802, 7.648, 2.0], [6.511, 9.322, 2.0], [1.974, 10.472, 2.007], [3.683, 0.842, 2.007], [4.815, 1.974, 2.007], [6.498, 3.683, 2.007], [0.015, 5.649, 5.758], [2.866, 8.446, 5.76], [11.299, 0.008, 5.758], [2.802, 2.86, 5.757], [5.637, 5.675, 5.76], [8.447, 8.525, 5.76], [5.676, 11.295, 5.76], [8.512, 2.797, 5.757], [1.414, 4.262, 7.245], [4.263, 7.066, 7.268], [1.427, 9.88, 7.087], [4.239, 1.425, 7.087], [7.074, 4.232, 7.087], [9.886, 7.09, 7.088], [7.05, 9.905, 7.268], [9.899, 1.395, 7.245], [2.814, 5.672, 8.72], [5.657, 8.485, 8.743], [2.852, -0.029, 8.457], [5.657, 2.829, 8.475], [8.462, 5.685, 8.458], [11.313, 8.485, 8.504], [8.499, -0.015, 8.719], [0.0, 2.828, 8.675], [4.299, 4.184, 10.021], [7.239, 7.091, 10.057], [4.075, 9.879, 10.056], [7.015, 1.473, 10.02], [9.851, 4.312, 10.002], [1.466, 7.232, 10.109], [9.847, 9.738, 10.108], [1.462, 1.344, 10.001], [6.181, 5.206, 11.229], [8.861, 8.068, 11.736], [5.133, 0.451, 11.228], [7.947, 3.388, 11.254], [10.622, 6.438, 10.91], [2.453, 8.902, 11.736], [0.692, 10.532, 10.91], [3.366, 2.268, 11.253], [5.675, -0.132, 13.419], [5.641, 5.787, 13.421], [-2.693, 14.164, 13.42], [2.693, 2.803, 13.42]], "held_atoms": [0, 1, 2, 3, 4, 5, 6, 7, 8, 9, 10, 11, 12, 13, 14, 15, 16, 17, 18, 19, 20, 21, 22, 23, 24, 25, 26, 27, 28, 29, 30, 31], "kicked_atoms": [74], "direction_of_the_kick": [0, 0, 1], "moves_of_over_0.2_Å_by_the_end_of_the_trial_at_3.893_eV": {"Ge 59": [0.14, 0.18, 0.23], "Ge 60": [-0.18, -0.15, 0.27], "Ge 64": [0.14, -0.14, 0.22], "Ge 67": [0.09, -0.12, 0.8], "Br 74": [-0.35, 0.33, 2.9]}}, "run_times": ["r²SCAN relaxation in VASP (76 atoms): 445 s on 32 vCPUs (Intel Xeon).", "single point in VASP (r²SCAN), 7 runs (75 to 76 atoms): 75 to 515 s each on 32 vCPUs (AMD EPYC, Intel Xeon).", "single points of a free atom or molecule in VASP, in several spin states (r²SCAN) (1 atoms): 54 s on 16 vCPUs (AMD EPYC).", "a leg of a r²SCAN trajectory in VASP, 4 runs (76 atoms): 2,794 to 4,875 s each on 32 vCPUs (AMD EPYC).", "single points in VASP (r²SCAN, r²SCAN+rVV10, PBEsol, RPBE), 2 runs (75 to 76 atoms): 143 to 332 s each on 32 vCPUs (AMD EPYC, Intel Xeon).", "single points of a free atom or molecule in VASP, in several spin states (r²SCAN, r²SCAN+rVV10, PBEsol, RPBE) (1 atoms): 83 s on 16 vCPUs (AMD EPYC).", "r²SCAN single point in VASP, with Bader's charges by critic2 (76 atoms): 101 s on 32 vCPUs (AMD EPYC).", "single points in VASP (r²SCAN, HSE06), 2 runs (75 to 76 atoms): 1,287 to 2,878 s each on 32 vCPUs (AMD EPYC).", "single points of a free atom or molecule in VASP, in several spin states (r²SCAN, HSE06) (1 atoms): 62 s on 16 vCPUs (Intel Xeon)."]}